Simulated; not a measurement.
{"formula": "TlBiTe2", "space_group": "R-3m", "property": "point defect", "of": {"defect": "Pb on Bi's site"}, "method": {"name": "r²SCAN+rVV10 supercell at one k-point, searched from several starting structures in PBEsol, corrected for its size, and set against HSE06's band edges", "program": "VASP 6.6.1, with our DFT code for the band edges and the permittivity, and pydefect 0.10.1 for the correction", "known_error": "Twenty-four acceptors' levels were 0.26 eV from measured ones on average, and mostly too deep; formation energies were 0.5 eV off for Schottky and Frenkel pairs, nearly all in halides, and a like calculation of neutral oxygen vacancies was 0.8 eV off."}, "notes": ["Charges from +1 to −1 were calculated, in a supercell of 48 atoms whose images lie 12.2 Å apart. There, at one mean-value k-point, away from Γ, VASP relaxed nine defect structures with PBEsol, and then, with r²SCAN+rVV10, the best at each charge that the defect held. A relaxation stops, often at its first step in the second functional, once it is predicted to gain under 4 meV more in the first or 8 meV in the second, and that gain is counted. One that runs out of steps may have up to 50 meV left. The size correction (after Kumagai and Oba) uses a static permittivity of 65 to 114 by axis.", "Spin–orbit coupling is left out, and could move a level in the 6p shell of Pb by half an eV or more, though hardly one in its 6s shell.", "Only the nearest neighbours are listed, so longer bonds may be left out.", "The remaining notes are on the crystal's structure and ground state.", "Without spin–orbit coupling, the gap in r²SCAN+rVV10 of a compound of Pb, Bi or Po can be far wider than the real one, as it is in PbTe and Bi₂Te₃.", "With spin–orbit coupling a gap in r²SCAN+rVV10 is usually too narrow, so it needn't be nearer the real one than the gap without."], "caution": "Some of these results are doubtful; see the notes after them.", "values": {"host_band_gap_eV": 0.67, "stable_charges": [0, -1], "transition_levels": [{"charges": "0/-1", "above_valence_band_eV": 0.0, "below_conduction_band_eV": 0.67, "kind": "shallow acceptor"}], "formation_energy_with_fermi_level_at_valence_band_top_eV": {"0": 0.19, "-1": 0.19}, "formation_energy_with_fermi_level_in_mid_gap_eV": -0.14, "growth_for_these_energies": {"favours_the_defect": "most", "chemical_potentials_from_elements_at_0_K_eV": {"Pb": -0.97, "Bi": -0.82}, "in_equilibrium_with": ["solid Tl₉BiTe₆ from the Materials Project", "solid PbTe from the Materials Project", "solid Tl₂Te₃ from the Materials Project"]}}, "structure": {"cell": {"a": 4.522, "c": 23.504}, "sites": [["Tl", "3a", 0, 0, 0], ["Bi", "3b", 0, 0, 0.5], ["Te", "6c", 0, 0, 0.242]], "relaxed_in": "r²SCAN+rVV10", "starting_structure": "a calculated one from the Materials Project"}, "ground_state": {"method": "r²SCAN+rVV10", "program": "our DFT code", "energy_above_hull_meV_per_atom": 0, "magnetic_order": "none"}, "notes_on_the_results": {"notes": ["Aligned by the mean electrostatic potential, HSE06's valence-band top lies 0.10 eV below r²SCAN+rVV10's, and its conduction-band bottom 0.02 eV above r²SCAN+rVV10's, whose gap is 0.55 eV with the supercell's settings. Spin–orbit coupling is left out, and may narrow that gap by up to about 1 eV. Unless it is said below, a deep level stays put while those edges move, so its depth changes by that edge's shift.", "The level (0/−1) is shallow: no deeper state of its hole was found by a search that began in PBEsol, and a hydrogen-like model with a calculated band mass of 0.16 free-electron masses binds it by under 0.01 eV.", "At a charge of −1, it has 6 Te at 3.22 Å, where Bi had 6 Te at 3.15 Å.", "With the Fermi level at the valence-band top, the formation energy is 1.27 eV at a charge of +1. By these runs that charge is never stable, and in a larger cell the defect may not keep it.", "With the Fermi level less than 0.47 eV below the conduction-band bottom its energy is below zero, so it would form until it had pushed the Fermi level back."]}, "run_times": {"this_property": ["Our DFT code, r²SCAN single point, 2 runs (4 atoms): 7 s (64 k-points) and 10 s (256 k-points) on 4 vCPUs (AMD EPYC).", "Our DFT code, r²SCAN single point with band energies, 3 runs (4 atoms, 196 k-points): from 5 s (bands at 11 k-points) to 15 s (bands at 98 k-points) on 4 vCPUs (AMD EPYC), summing to 27 s.", "Our DFT code, HSE06 single point with band energies (4 atoms, 108 k-points, bands at 2 k-points): 33 s on 16 vCPUs (AMD EPYC).", "Our DFT code, r²SCAN single point with band energies (4 atoms, 196 k-points, bands at 4 k-points): 8 s on 4 vCPUs (Intel Xeon 6975P-C).", "Our DFT code, r²SCAN DFPT Γ-point phonons, permittivity and Born charges with their ground state (4 atoms, 256 k-points, further k-points of its own for the field's response): 3.3 min on 4 vCPUs (Intel Xeon Platinum 8175M).", "pydefect, finite-size charge corrections, 9 runs: 2 to 3 s each on 4 vCPUs, summing to 21 s.", "Its runs, timed or not, include those on the perfect crystal, and any on an element, but not those behind its hull of competing phases."]}}